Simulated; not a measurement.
{"formula": "Ag3Mn3TiS8", "space_group": "R-3m", "property": "Bader charges", "method": {"name": "r²SCAN, with Bader's analysis of the density", "program": "our DFT code", "known_error": "In our tests on over 100 crystals, our DFT code's and VASP's mean charges of an element differed by 0.01 e in the median, and by about 0.3 e at most, in perchlorates, where our DFT code's match a calculation with all the electrons."}, "notes": ["A Bader charge is not an oxidation state: in a salt it's usually smaller, and in an alloy it also counts how the atoms share the space.", "Our own script averages the atoms' charges, and gives any maximum of the density on a bond between two like atoms of a non-metal or metalloid to those atoms.", "Electrons between the atoms, as in an electride, count as an atom's unless the density has a maximum there.", "The remaining notes are on the crystal's structure and ground state.", "Without a U, r²SCAN can turn an insulating sulfide or selenide with moments into a metal, as r²SCAN did GaV₄S₈ in our tests, though most such metals had no gap in HSE06 either.", "r²SCAN can give a metal moments that are too large, or that the real one lacks, and can choose the wrong order."], "structure": {"cell": {"a": 7.093, "c": 19.056}, "sites": [["Ag", "9d", 0.5, 0, 0.5], ["Mn", "9e", 0.5, 0, 0], ["Ti", "3a", 0, 0, 0], ["S", "6c", 0, 0, 0.2575], ["S", "18h", 0.1668, 0.8332, 0.5957]], "relaxed_in": "r²SCAN", "starting_structure": "a calculated one from the Alexandria database"}, "values": {"mean_charges_e": {"Ag": 0.55, "Mn": 1.33, "Ti": 1.89, "S": -0.94}, "mean_basin_volumes_Å3": {"Ag": 17.8, "Mn": 10.2, "Ti": 8.9, "S": 23.0}}, "ground_state": {"method": "r²SCAN", "program": "our DFT code", "energy_above_hull_meV_per_atom": 23, "magnetic_order": "ferromagnetic"}, "run_times": {"this_property": ["Our DFT code, r²SCAN single point with Bader charges (15 atoms, 7×7×7 k-mesh, spin-polarised): 37 s on 16 vCPUs (AMD EPYC)."]}}